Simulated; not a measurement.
{"formula": "Bi2(SO4)(TeO3)2", "space_group": "C2/c", "property": "surface energy and band edges", "of": {"face": "(1 1 0)", "termination": "O (out of OTe), with half a plane of O at 0.22 Å, Te (out of OTe) at 0.52 Å and O at 0.85 Å beneath it as cut"}, "method": {"name": "r²SCAN on a slab", "program": "dft"}, "notes": ["The cut isn't flat, but goes round some atoms.", "The cut breaks 6.0 Bi–O (2.22 Å) bonds per nm², for the two new faces together.", "The slab is bare and stoichiometric. A learned potential (PET-OMat) chose its cut and starting positions, from which r²SCAN relaxed it.", "The values leave out spin–orbit coupling.", "The remaining notes are on the crystal's structure and ground state.", "With spin–orbit coupling a gap in r²SCAN is usually too narrow, so it needn't be nearer the real one than the gap without."], "caution": "Some of these results are doubtful; see the notes after them.", "structure": {"cell": {"a": 15.829, "b": 7.563, "c": 8.117, "beta": 112.79}, "sites": [["Bi", "8f", 0.1814, 0.1479, 0.1436], ["Te", "8f", 0.1139, 0.4263, 0.4647], ["S", "4e", 0, 0.8979, 0.25], ["O", "8f", 0.0128, 0.214, 0.9083], ["O", "8f", 0.0833, 0.0093, 0.2988], ["O", "8f", 0.1244, 0.3703, 0.2461], ["O", "8f", 0.1957, 0.2665, 0.6218], ["O", "8f", 0.2013, 0.3879, 0.0056]], "relaxed_in": "r²SCAN", "starting_structure": "a calculated one from the Materials Cloud three-dimensional crystals database, as copied in the data set Massive Atomic Diversity", "slab": {"atoms": 60, "thickness_A": 13.4, "surface_cell": {"a": 8.12, "b": 8.77, "gamma": 110.5}}}, "values": {"surface_energy_J_per_m2": null, "ionisation_energy_eV": null, "electron_affinity_eV": null}, "ground_state": {"method": "r²SCAN", "program": "dft", "energy_above_hull_meV_per_atom": 0, "magnetic_order": "none"}, "notes_on_the_results": {"notes": ["More than 3.5 Å below the face, neighbouring atoms move 0.5 Å against each other as the slab relaxes, so it may no longer be a piece of this crystal. So its figures are unreliable, and none is given as a value.", "The remaining notes are on the crystal's structure and ground state.", "Without spin–orbit coupling, a wide gap in r²SCAN of an oxide of Bi is typically within about 10% of the measured edge of absorption."], "on_the_method": {"known_error": "None applies, since it gives no value."}}, "run_times": {"this_property": ["The learned potential PET-OMat, first guess at the structure, which DFT may not use (30 atoms): 9 s on 4 vCPUs (AMD EPYC).", "The learned potential PET-OMat, screening and relaxations of candidate slabs, 3 runs (at most 128 atoms): from 6.2 min (1 face) to 21 min (14 faces) on 16 vCPUs (AMD EPYC), summing to 34 min.", "r²SCAN relaxation in a fixed cell, 5 runs (cell with vacuum): from 37 s (60 atoms, 4 k-points, 9 steps) to 1.8 min (150 atoms, 4 k-points, 7 steps) on 16 vCPUs (AMD EPYC), summing to 5.6 min.", "r²SCAN single point, 7 runs (cell with vacuum): from 17 s (60 atoms, 4 k-points) to 84 s (150 atoms, 6 k-points) on 16 vCPUs (AMD EPYC), summing to 3.7 min.", "r²SCAN single point, 3 runs (30 atoms, 36 k-points): 15 to 22 s each on 4 vCPUs (AMD EPYC), summing to 58 s.", "r²SCAN single point with band energies, 2 runs (cell with vacuum): 58 s (90 atoms, 9 k-points, bands at 16 k-points) and 3.5 min (150 atoms, 6 k-points, bands at 17 k-points) on 16 vCPUs (AMD EPYC).", "r²SCAN single point with band energies (30 atoms, 16 k-points, bands at 1 k-point): 9 s on 4 vCPUs (AMD EPYC).", "HSE06 single point with band energies (30 atoms, 16 k-points, bands at 2 k-points): 44 s on 16 vCPUs (AMD EPYC).", "HSE06 single point, 2 runs (cell with vacuum): 70 s (60 atoms, 4 k-points) and 1.8 min (90 atoms, 2 k-points) on 16 vCPUs (AMD EPYC).", "Together these used 14 vCPU-hours.", "These runs were for 3 cuts of its faces together."]}}